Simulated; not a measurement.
{"subject": "A step of wet etching: the Si–Si bond of Si(OSiH₃)(SiH₃)₂–SiH₃, attacked in water by HF, with 3 further water molecules", "context": "The cluster is a free molecule that stands for one site of silicon under its native oxide, with no lattice to hold it. The etchant is met in dilute HF. Clusters and etchants are crossed systematically, so this needn't be a workable etch, and one step's rate isn't a film's etch rate.", "cluster_smiles": "[SiH3]O[Si:1]([SiH3])([SiH3])[SiH3:2]", "etchant_smiles": "[FH:3]", "numbered_atoms": "1 is the centre, 2 leaves it, and 3 or an atom like it attacks. Protons on N, O, S and halogens are free to move, so the names are of the starting forms.", "total_charge": 0, "method": {"search": "A learned potential (OrbMol-v2), with a correction for the solvent that we fitted to DFT, searched at random for the complexes, intermediates and saddles, with protons passing directly or by way of the other molecules. It kept only paths on which the named etchant breaks the named bond, though a water may bind the centre too, and which leave the cluster's other bonds whole. So an attack by another of the molecules, on another bond or on a capping group may be faster. Most of that search ran on a quicker network that we taught to copy the potential, which then refined the lowest. All structures are closed shells, so no path by way of radicals, or of the solid's own electrons and holes, was searched.", "structures_and_vibrations": "B3LYP-D4 in PySCF, in a C-PCM continuum of water with SMD's radii (but at least 2 Å for metals), then converged the lowest candidates, followed each saddle downhill to both its ends by relaxations in short steps, and gave the vibrations, by differences of its forces. Its basis is def2-SVP on H to F, and def2-TZVP on heavier atoms without the main groups' f functions, with diffuse functions on N, chalcogens and halogens. Every structure, vibration and energy here is from DFT or beyond. ", "energies": "Final energies are single points by PySCF, in the def2-TZVPD basis with density fitting, in SMD's continuum of water at 25 °C, with SMD18's radii for Br and I and at least 2 Å for each metal. Elements past Kr have def2's scalar-relativistic core potentials, and there is no other relativity, no spin–orbit coupling and no counterpoise correction. The second continuum is C-PCM, with 1.2 times the van der Waals radii (1.32 Å for H, and at least 2.4 Å for metals) and no surface tensions. The values in a vacuum are on the same structures. There most ions with two or more negative charges don't bind their last electrons, which only the basis holds in. CCSD(T) is a composite estimate of its basis limit in a vacuum, with ωB97M-V's solvation energy added: Hartree–Fock in quadruple zeta, MP2's correlation extrapolated from triple and quadruple zeta (both by PySCF), and Psi4's DLPNO-CCSD(T) less its local MP2 in triple zeta, with its normal cut-offs, but for a tight one on pairs and looser ones on triples. The bases are jun-cc-pV(n+d)Z for H, B to F and Al to Cl, cc-pwCVnZ for the d block, and aug-cc-pwCVnZ less its highest diffuse shell for the heavier p block, with core potentials from Cu on. The d block's outer cores and the heavier p block's d shells are correlated, and other cores are frozen. On 14 small reactions of ours, the local approximation was 0.014 eV (0.6% of their mean size) from canonical CCSD(T) on average, and at most 0.04 eV (3%), and bound every complex a little too weakly.", "charges_and_bond_orders": "Charges, Wiberg's bond orders (both in intrinsic atomic orbitals) and frontier levels are ωB97M-V's in SMD. Atoms are numbered by their lines in that point's own structure, and angles are in degrees.", "free_energies": "A free energy adds to each method's energy the zero-point and thermal terms of a rigid rotor and harmonic oscillator, with Grimme's free-rotor entropy for soft modes, at 1 mol/L. Each state is the lowest arrangement that was found for it, with no symmetry number or entropy of conformers, so values are for one bond. Changes of conformer and of hydrogen bonds, the moves of protons away from an intermediate's centre or within the reactants' and products' complexes, and a metal's uptake of water are all taken to be fast.", "barriers_and_rates": "The barrier is the largest rise in free energy along the path, from the separate reactants, their complex, or any intermediate that is reached before that rise's top. B3LYP-D4, with estimated thermal terms, judges which minima off the path are so reached. But where such a minimum seemed deep enough to raise the barrier, and its way in lay within about 30 kJ/mol of that top, ωB97M-V at 25 °C settles it for all methods. Every method's barrier is along the path that is lowest by ωB97M-V, which needn't be its own lowest. Rates are Eyring's, with no tunnelling or recrossing. The continuum is that of pure water at 25 °C at every temperature, which is a rough stand-in for a hot or concentrated bath, and its own entropy is counted in the energy. Bringing molecules together costs a gas's entropy here, so a barrier from the separate reactants probably grows too fast with temperature, by roughly 15 kJ/mol in 100 K, and these rates give no reliable activation energy."}, "known_errors": "These calculations missed their check against measurements, in every method. On 31 measured rates of molecules in water, ωB97M-V's barriers are 13 kJ/mol (17%) off on average, which is over a hundredfold in rate. It orders 49 of 53 clearly different pairs of molecules' rates rightly, but its differences are about as far off as the measured ones are large. Against 19 etch rates of Si, Ge and their compounds, each taken as one site's barrier, it's 27 kJ/mol (30%) off, and orders only 16 of 21 clear pairs rightly, so it doesn't predict selectivities. Its 22 activation energies are 30 kJ/mol (51%) too low on average. No molecule tested an oxidation, fluoride's attack on Si, or any bond of Si or Ge but Si–O, and nothing tested HfO₂, ZrO₂, a low-k film or any III–V compound but AlN. For Si–Si and Si–H bonds, ωB97M-V's barriers are 4 kJ/mol (5%) off on average against five etch rates of silicon, in baths with no oxidant. In our own tests, three new searches in place of the one, with an earlier and less thorough way of following them up, moved 102 barriers by 4 kJ/mol (6%) on average, 13 of them by over 10, and by at most 26. Converging and vibrating the structures again in a triple-zeta basis on every atom moved 21 smaller cases' barriers by 1.2 kJ/mol (1.4%) on average, and by at most 4. The forces leave out the grid's response. Adding it, on a finer grid, moved 34 structures' free energies by 0.3 kJ/mol on average (0.4% of a typical barrier), and by at most 3.", "separate_reactants": {"about": "The zero of every level is the cluster alone at 1 mol/L, and the etchant together with its waters at 1 mol/L, each in the continuum.", "cluster": {"centre": "Si3", "centre's_charge": 0.5, "centre's_neighbours": [{"atoms": "Si3–Si6", "group": "SiH₃, which leaves", "length_ang": 2.354, "bond_order": 0.96, "charge": 0.36}, {"atoms": "Si3–O2", "group": "O(Si)", "length_ang": 1.665, "bond_order": 0.71, "charge": -1.0, "hydrogen_bonds_accepted": 0, "angle_from_the_leaving_atom": 110}, {"atoms": "Si3–Si4", "group": "SiH₃", "length_ang": 2.354, "bond_order": 0.96, "charge": 0.36, "angle_from_the_leaving_atom": 109}, {"atoms": "Si3–Si5", "group": "SiH₃", "length_ang": 2.349, "bond_order": 0.97, "charge": 0.39, "angle_from_the_leaving_atom": 110}], "highest_filled_eV": -9.349, "lowest_empty_eV": 0.7}, "etchant_with_its_waters": {"molecules": "HF + 3 H₂O", "highest_filled_eV": -11.694}}, "mechanism": "associative: the centre takes a new group, and the bond breaks afterwards", "lowest_path_found": [{"point": "the reactants' complex", "molecules": "Si₅H₁₂O + HF + 3 H₂O", "free_energy_at_25_C_kJ_per_mol": {"ωB97M-V": 30.9, "PBE0-D3(BJ)": 27.6, "r²SCAN-D4": 29.3, "LC-ωPBE-D3(BJ)": 29.4, "ωB97M-V in C-PCM": 36.8}, "energy_without_thermal_terms_by_ωB97M-V_kJ_per_mol": -23.7, "centre": "Si3", "centre's_charge": 0.47, "centre's_neighbours": [{"atoms": "Si3–Si6", "group": "SiH₃, which leaves", "length_ang": 2.351, "bond_order": 0.97, "charge": 0.39}, {"atoms": "Si3–O2", "group": "O(Si)", "length_ang": 1.685, "bond_order": 0.69, "charge": -0.98, "hydrogen_bonds_accepted": 1, "angle_from_the_leaving_atom": 109}, {"atoms": "Si3–Si4", "group": "SiH₃", "length_ang": 2.351, "bond_order": 0.96, "charge": 0.38, "angle_from_the_leaving_atom": 110}, {"atoms": "Si3–Si5", "group": "SiH₃", "length_ang": 2.356, "bond_order": 0.96, "charge": 0.37, "angle_from_the_leaving_atom": 109}]}, {"point": "saddle 1", "what": "Between the two ends of its descents, Si3–F7 forms, H23 moves from F7 to O8 and H24 moves from O8 to O10.", "unstable_mode_per_cm": "316i", "that_mode_mostly_changes": ["O8–H24", "O10–H24"], "free_energy_at_25_C_kJ_per_mol": {"ωB97M-V": 67.0, "PBE0-D3(BJ)": 74.0, "r²SCAN-D4": 66.0, "LC-ωPBE-D3(BJ)": 69.0, "ωB97M-V in C-PCM": 80.6}, "energy_without_thermal_terms_by_ωB97M-V_kJ_per_mol": 6.0, "centre": "Si3", "centre's_charge": 0.51, "centre's_neighbours": [{"atoms": "Si3–Si6", "group": "SiH₃, which leaves", "length_ang": 2.349, "bond_order": 0.95, "charge": 0.38}, {"atoms": "Si3–O2", "group": "O(Si)", "length_ang": 1.772, "bond_order": 0.54, "charge": -1.02, "hydrogen_bonds_accepted": 1, "angle_from_the_leaving_atom": 96}, {"atoms": "Si3–Si4", "group": "SiH₃", "length_ang": 2.349, "bond_order": 0.96, "charge": 0.39, "angle_from_the_leaving_atom": 135}, {"atoms": "Si3–Si5", "group": "SiH₃", "length_ang": 2.352, "bond_order": 0.96, "charge": 0.38, "angle_from_the_leaving_atom": 110}, {"atoms": "Si3–F7", "group": "F", "length_ang": 2.106, "bond_order": 0.23, "charge": -0.67, "hydrogen_bonds_accepted": 1, "angle_from_the_leaving_atom": 80}], "other_changing_bonds": [{"atoms": "F7–H23", "length_ang": 1.516, "bond_order": 0.16}, {"atoms": "O8–H24", "length_ang": 1.281, "bond_order": 0.36}, {"atoms": "O10–H24", "length_ang": 1.152, "bond_order": 0.48}]}, {"point": "intermediate 1", "what": "an adduct", "molecules": "Si₅H₁₂OF⁻ + H₃O⁺ + 2 H₂O", "free_energy_at_25_C_kJ_per_mol": {"ωB97M-V": 56.2, "PBE0-D3(BJ)": 63.1, "r²SCAN-D4": 60.4, "LC-ωPBE-D3(BJ)": 58.1, "ωB97M-V in C-PCM": 72.1}, "energy_without_thermal_terms_by_ωB97M-V_kJ_per_mol": -3.5, "centre": "Si3", "centre's_charge": 0.57, "centre's_neighbours": [{"atoms": "Si3–Si6", "group": "SiH₃, which leaves", "length_ang": 2.349, "bond_order": 0.95, "charge": 0.36}, {"atoms": "Si3–O2", "group": "O(Si)", "length_ang": 1.912, "bond_order": 0.41, "charge": -1.0, "hydrogen_bonds_accepted": 1, "angle_from_the_leaving_atom": 92}, {"atoms": "Si3–Si4", "group": "SiH₃", "length_ang": 2.349, "bond_order": 0.96, "charge": 0.37, "angle_from_the_leaving_atom": 123}, {"atoms": "Si3–Si5", "group": "SiH₃", "length_ang": 2.352, "bond_order": 0.95, "charge": 0.36, "angle_from_the_leaving_atom": 120}, {"atoms": "Si3–F7", "group": "F", "length_ang": 1.843, "bond_order": 0.36, "charge": -0.69, "hydrogen_bonds_accepted": 0, "angle_from_the_leaving_atom": 86}]}, {"point": "saddle 2", "what": "Between the two ends of its descents, Si3–Si6 breaks, H26 moves from O9 to O10 and H28 moves from O10 to Si6.", "unstable_mode_per_cm": "507i", "that_mode_mostly_changes": ["O9–H26", "O10–H26"], "free_energy_at_25_C_kJ_per_mol": {"ωB97M-V": 97.0, "PBE0-D3(BJ)": 102.9, "r²SCAN-D4": 96.5, "LC-ωPBE-D3(BJ)": 111.2, "ωB97M-V in C-PCM": 109.3}, "energy_without_thermal_terms_by_ωB97M-V_kJ_per_mol": 45.5, "centre": "Si3", "centre's_charge": 1.05, "centre's_neighbours": [{"atoms": "Si3–Si6", "group": "SiH₃, which leaves", "length_ang": 3.54, "bond_order": 0.09, "charge": -0.22}, {"atoms": "Si3–O2", "group": "O(Si)", "length_ang": 1.659, "bond_order": 0.72, "charge": -0.99, "hydrogen_bonds_accepted": 1, "angle_from_the_leaving_atom": 92}, {"atoms": "Si3–Si4", "group": "SiH₃", "length_ang": 2.359, "bond_order": 0.93, "charge": 0.34, "angle_from_the_leaving_atom": 74}, {"atoms": "Si3–Si5", "group": "SiH₃", "length_ang": 2.352, "bond_order": 0.94, "charge": 0.35, "angle_from_the_leaving_atom": 70}, {"atoms": "Si3–F7", "group": "F", "length_ang": 1.656, "bond_order": 0.57, "charge": -0.6, "hydrogen_bonds_accepted": 0, "angle_from_the_leaving_atom": 166}], "other_changing_bonds": [{"atoms": "O9–H26", "length_ang": 1.222, "bond_order": 0.41}, {"atoms": "O10–H26", "length_ang": 1.193, "bond_order": 0.43}, {"atoms": "O10–H28", "length_ang": 1.036, "bond_order": 0.65}]}, {"point": "the products' complex", "molecules": "Si₄H₉OF + SiH₄ + 3 H₂O", "free_energy_at_25_C_kJ_per_mol": {"ωB97M-V": -76.5, "PBE0-D3(BJ)": -41.3, "r²SCAN-D4": -57.4, "LC-ωPBE-D3(BJ)": -58.0, "ωB97M-V in C-PCM": -73.9}, "energy_without_thermal_terms_by_ωB97M-V_kJ_per_mol": -124.5, "centre": "Si3", "centre's_charge": 1.07, "centre's_neighbours": [{"atoms": "Si3–Si6", "group": "SiH₄, which leaves", "length_ang": 4.115, "bond_order": 0, "charge": 0.58}, {"atoms": "Si3–O2", "group": "O(Si)", "length_ang": 1.658, "bond_order": 0.73, "charge": -0.99, "hydrogen_bonds_accepted": 1}, {"atoms": "Si3–Si4", "group": "SiH₃", "length_ang": 2.352, "bond_order": 0.94, "charge": 0.36}, {"atoms": "Si3–Si5", "group": "SiH₃", "length_ang": 2.348, "bond_order": 0.94, "charge": 0.36}, {"atoms": "Si3–F7", "group": "F", "length_ang": 1.653, "bond_order": 0.57, "charge": -0.59, "hydrogen_bonds_accepted": 0}]}], "barrier": {"at_25_C_kJ_per_mol": {"ωB97M-V": 97.0, "PBE0-D3(BJ)": 102.9, "r²SCAN-D4": 96.5, "LC-ωPBE-D3(BJ)": 111.2, "ωB97M-V in C-PCM": 109.3}, "range_over_the_methods_kJ_per_mol": 14.7, "that_range_as_percent_of_ωB97M-V's_barrier": 15, "by_ωB97M-V_it_runs": "from the separate reactants to saddle 2", "its_parts_by_ωB97M-V_kJ_per_mol": {"energy_in_a_vacuum": 98.5, "the_continuum": -53.0, "zero_point_energy": -3.0, "thermal_enthalpy": -1.0, "minus_T_times_entropy": 55.6}, "the_same_rise_by_the_structures'_B3LYP-D4_kJ_per_mol": 117.5}, "rates": [{"celsius": 25, "barrier_by_ωB97M-V_kJ_per_mol": 97.0, "log10_of_the_rate_per_second_with_1_mol_per_L_of_etchant": {"ωB97M-V": -4.2, "PBE0-D3(BJ)": -5.2, "r²SCAN-D4": -4.1, "LC-ωPBE-D3(BJ)": -6.7, "ωB97M-V in C-PCM": -6.4}, "log10_of_the_dilute_rate_constant_from_the_separate_reactants_by_ωB97M-V_L_per_mol_s": -4.2}, {"celsius": 80, "barrier_by_ωB97M-V_kJ_per_mol": 107.3, "log10_of_the_rate_per_second_with_1_mol_per_L_of_etchant": {"ωB97M-V": -3.0, "PBE0-D3(BJ)": -3.9, "r²SCAN-D4": -2.9, "LC-ωPBE-D3(BJ)": -5.1, "ωB97M-V in C-PCM": -4.8}}], "net_reaction": {"about": "That bond's reaction with the neutral reagent, between separate molecules in the continuum with no explicit water, each at 1 mol/L but for water, which is pure. Against eight measured equilibria, ωB97M-V's net reactions are 28 kJ/mol (109%) too favourable for the four in which HF replaces a borate's OH, and 6 (47%) off on average for the rest. Against the NBS tables (Wagman et al., J. Phys. Chem. Ref. Data 11, Suppl. 2, 1982), ωB97M-V in SMD hydrates a lone HF 14 kJ/mol (43%) too weakly, and a water 4 kJ/mol (16%) too strongly, which by itself makes the side with HF too high.", "smiles": "F + [SiH3]O[Si]([SiH3])([SiH3])[SiH3] >> F[Si]([SiH3])([SiH3])O[SiH3] + [SiH4]", "free_energy_at_25_C_kJ_per_mol": {"ωB97M-V": -131.6, "PBE0-D3(BJ)": -106.4, "r²SCAN-D4": -124.8, "LC-ωPBE-D3(BJ)": -114.4, "CCSD(T)": -124.7, "ωB97M-V in C-PCM": -133.0}, "energy_without_thermal_terms_by_ωB97M-V_kJ_per_mol": -123.9}, "other_saddles_or_held_points": {"about": "These are the structures' own B3LYP-D4 energies, with no thermal terms, above the reactants' complex. None is on the paths above.", "list": [{"between": ["intermediate 1", "an intermediate with the bond broken and a new group on the centre"], "is_a_saddle": false, "energy_kJ_per_mol": 89.3, "changing_bonds_ang": ["Si–Si 3.82"]}, {"between": ["the reactants' complex", "an intermediate with the bond broken and a new group on the centre"], "is_a_saddle": true, "energy_kJ_per_mol": 103.6, "changing_bonds_ang": ["Si–Si 3.07"]}]}, "starts_in_the_search": 9037, "series": ["Si–SiH₃, with SiH₃ or OSiH₃ on the centre, in which what changes is the number of OSiH₃ groups on the centre", "Si(OSiH₃)(SiH₃)₂–SiH₃ with each etchant"], "structures_ang": {"the separate cluster": ["Si -1.053 0.583 2.616", "O -0.591 -0.292 1.300", "Si 0.070 -0.234 -0.226", "Si 2.271 0.591 -0.116", "Si 0.070 -2.420 -1.088", "Si -1.213 1.175 -1.609", "H 0.110 1.326 3.163", "H -1.571 -0.360 3.632", "H -2.113 1.548 2.233", "H 2.855 0.616 -1.483", "H 2.290 1.974 0.434", "H 3.120 -0.270 0.751", "H -1.315 -2.955 -1.170", "H 0.876 -3.326 -0.227", "H 0.660 -2.408 -2.453", "H -2.615 0.690 -1.710", "H -0.616 1.198 -2.971", "H -1.234 2.564 -1.076"], "the reactants' complex": ["Si -2.830 -1.538 0.609", "O -1.375 -0.852 0.188", "Si -0.266 -0.995 -1.073", "Si 1.516 -2.345 -0.346", "Si -1.275 -1.977 -2.963", "Si 0.509 1.147 -1.653", "F -0.759 3.176 1.505", "O -0.500 0.896 2.203", "O 2.179 0.942 2.382", "O 1.990 3.585 1.587", "H -3.653 -1.711 -0.613", "H -3.489 -0.618 1.561", "H -2.597 -2.856 1.243", "H 2.498 -2.495 -1.452", "H 1.029 -3.692 0.053", "H 2.200 -1.723 0.819", "H -0.222 -2.132 -4.001", "H -2.364 -1.124 -3.506", "H -1.833 -3.316 -2.640", "H 1.253 1.031 -2.936", "H -0.635 2.078 -1.841", "H 1.423 1.702 -0.624", "H -0.789 0.268 1.506", "H -0.683 2.181 1.788", "H 0.490 0.793 2.277", "H 2.595 0.399 1.694", "H 2.246 1.874 2.056", "H 2.326 3.731 0.689", "H 1.015 3.570 1.488"], "saddle 1": ["Si -2.343 -2.146 1.153", "O -1.399 -1.105 0.311", "Si -0.494 0.394 0.587", "Si -1.044 1.377 -1.474", "Si -1.662 1.498 2.304", "Si 1.430 -0.625 1.469", "F 0.804 2.052 0.624", "O 2.637 1.683 -1.081", "O 0.369 -2.002 -1.663", "O 2.319 -0.378 -2.333", "H -3.771 -1.739 1.092", "H -1.935 -2.200 2.582", "H -2.206 -3.499 0.558", "H -1.511 2.772 -1.242", "H 0.072 1.453 -2.453", "H -2.159 0.648 -2.144", "H -2.865 0.740 2.756", "H -2.132 2.840 1.859", "H -0.800 1.707 3.501", "H 2.606 -0.620 0.560", "H 1.848 0.068 2.720", "H 1.163 -2.049 1.824", "H 1.908 1.873 -0.399", "H 2.428 0.600 -1.733", "H 2.631 2.428 -1.704", "H -0.323 -1.803 -0.989", "H 0.743 -2.858 -1.400", "H 1.548 -0.961 -2.023", "H 2.139 -0.149 -3.261"], "intermediate 1": ["Si 1.060 -2.504 -0.321", "O 0.609 -0.945 -0.034", "Si 0.615 0.554 -1.219", "Si 0.694 2.110 0.539", "Si 2.683 0.092 -2.239", "Si -1.385 -0.122 -2.248", "F 0.535 2.008 -2.349", "O -0.163 -0.156 3.972", "O -3.061 0.823 1.054", "O -1.201 -0.856 1.708", "H 1.100 -2.769 -1.783", "H 0.068 -3.415 0.307", "H 2.398 -2.800 0.252", "H 1.692 3.172 0.232", "H -0.622 2.798 0.704", "H 1.052 1.542 1.869", "H 2.513 -0.189 -3.693", "H 3.564 1.289 -2.131", "H 3.439 -1.055 -1.660", "H -1.956 -1.390 -1.707", "H -2.439 0.925 -2.116", "H -1.178 -0.326 -3.711", "H -0.811 -0.560 2.601", "H -0.825 0.046 4.654", "H 0.336 0.670 3.854", "H -2.688 1.638 0.679", "H -3.660 0.484 0.369", "H -0.440 -0.865 0.984", "H -1.928 -0.198 1.433"], "saddle 2": ["Si -0.035 -2.113 -1.525", "O -0.454 -0.530 -1.230", "Si -1.558 0.362 -0.373", "Si -3.072 -1.004 0.812", "Si -0.597 2.292 0.567", "Si 0.010 -0.412 2.705", "F -2.518 0.963 -1.582", "O 1.061 1.327 -2.769", "O 2.970 1.116 -1.001", "O 2.193 -0.718 0.363", "H -1.097 -2.734 -2.354", "H 1.242 -2.105 -2.267", "H 0.085 -2.854 -0.252", "H -4.042 -1.536 -0.188", "H -3.827 -0.199 1.803", "H -2.423 -2.158 1.481", "H -1.099 3.480 -0.187", "H -1.015 2.459 1.980", "H 0.881 2.293 0.468", "H 0.095 -1.786 3.350", "H 0.716 0.402 3.779", "H -1.419 -0.077 3.079", "H 0.466 0.633 -2.418", "H 2.276 1.247 -1.726", "H 1.287 1.043 -3.669", "H 2.568 0.217 -0.277", "H 2.989 1.942 -0.488", "H 1.400 -0.509 0.997", "H 2.918 -1.041 0.925"], "the products' complex": ["Si 0.480 0.173 2.465", "O -0.053 0.086 0.893", "Si -0.637 1.117 -0.267", "Si -0.006 3.349 0.124", "Si -0.377 0.247 -2.432", "Si -3.195 -2.031 0.422", "F -2.266 1.089 0.013", "O 3.119 -1.223 -0.485", "O 0.788 -2.562 0.164", "O 2.047 1.288 -0.745", "H 1.928 0.477 2.483", "H -0.265 1.235 3.181", "H 0.229 -1.145 3.087", "H 0.937 3.422 1.271", "H -1.195 4.185 0.448", "H 0.646 3.918 -1.082", "H -1.697 -0.132 -3.006", "H 0.223 1.289 -3.304", "H 0.497 -0.952 -2.431", "H -4.384 -1.209 0.092", "H -3.607 -3.454 0.534", "H -2.617 -1.590 1.713", "H 2.412 1.665 -1.559", "H 0.310 -1.728 0.334", "H 0.366 -2.933 -0.626", "H -2.185 -1.907 -0.655", "H 2.334 -1.777 -0.256", "H 2.464 0.395 -0.660", "H 3.706 -1.290 0.284"]}, "run_times": ["search by a learned potential (OrbMol-v2) plus a model of solvation (29 atoms): 698 s on 32 vCPUs (AMD EPYC).", "convergence of saddles, with the descents to their ends, by B3LYP-D4 in C-PCM water, in PySCF, 5 runs (29 atoms): 435 to 4,458 s each on 8 vCPUs (AMD EPYC).", "relaxation of the lowest candidates by B3LYP-D4 in C-PCM water, in PySCF, 4 runs (18 to 29 atoms): 213 to 782 s each on 8 vCPUs (AMD EPYC).", "vibrations by B3LYP-D4 in C-PCM water, in PySCF, 5 runs (29 atoms): 619 to 785 s each on 32 vCPUs (AMD EPYC, Intel Xeon).", "def2-TZVPD single points in PySCF, in four functionals in SMD water, and in ωB97M-V also in C-PCM and a vacuum, 11 runs (2 to 29 atoms): 11 to 1,995 s each on 4 vCPUs (AMD EPYC).", "search by a learned potential (OrbMol-v2) plus a model of solvation, 3 runs (11 to 18 atoms): 147 to 273 s each on 16 vCPUs (AMD EPYC).", "vibrations by B3LYP-D4 in C-PCM water, in PySCF, 2 runs (15 to 18 atoms): 118 to 272 s each on 16 vCPUs (AMD EPYC).", "relaxation of the lowest candidates by B3LYP-D4 in C-PCM water, in PySCF, 4 runs (2 to 15 atoms): 12 to 177 s each on 4 vCPUs (AMD EPYC).", "vibrations by B3LYP-D4 in C-PCM water, in PySCF, 3 runs (2 to 11 atoms): 7 to 113 s each on 4 vCPUs (AMD EPYC).", "search by a learned potential (OrbMol-v2) plus a model of solvation, 2 runs (2 to 5 atoms): 11 to 16 s each on 4 vCPUs (AMD EPYC)."]}